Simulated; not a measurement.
{"formula": "Bi2CuPdO6", "space_group": "P2_1/c", "property": "electric field gradients and quadrupole couplings", "method": {"name": "r²SCAN+U (U = 3 eV on Cu)", "program": "dft", "known_error": "In our tests on 74 crystals, none a known magnet or with a U, 83 quadrupole couplings lay typically 10% from the measured ones, but small ones can be far off, and in four salts with nearly degenerate d orbitals Fe's Mössbauer splittings were mostly 1.6 to 3 times too large."}, "notes": ["The gradients are for atoms at rest. Vzz is the tensor's principal value of largest size. A coupling is the size of eQVzz/h, for the isotope's tabulated quadrupole moment Q (Stone, IAEA, INDC(NDS)-0833, 2021, and for Bi arXiv:2503.19488). A site's number counts its element's sites in the structure's order. The gradients are calculated with harder PAW data than usual, which can change the gradients at elements other than Bi by about a tenth.", "Spin–orbit coupling is left out, which can move the gradients at and beside Bi. In our tests it moved some heavy elements' by next to nothing, and Bi's in Bi₂Se₃ by over half.", "The gradients are those of the magnetic state, whose order, uneven filling of the orbitals or slight distortion can give a site a gradient or an asymmetry that the structure's symmetry forbids. Where it makes a site's atoms differ, the largest is given. An NQR line leaves out the hyperfine field of that order, which would split it.", "The remaining notes are on the crystal's structure and ground state.", "In our tests on ten oxides and oxychlorides of divalent Cu, the gap in r²SCAN with a U missed measured ones by 0.4 eV on average, and was from 1.0 too narrow to 0.4 too wide.", "r²SCAN+U can choose the wrong magnetic order, or give one to a crystal that really has none.", "Where Cu is beyond divalent, the gap and the moments can be false: r²SCAN with a U gave both to LaCuO₃, whose films are paramagnetic metals (Wang et al., arXiv:2504.07369, 2025)."], "caution": "Some of these results are doubtful; see the notes after them.", "structure": {"cell": {"a": 5.384, "b": 5.51, "c": 10.125, "beta": 122.42}, "sites": [["Bi", "4e", 0.2128, 0.0586, 0.7194], ["Cu", "2a", 0, 0, 0], ["Pd", "2d", 0.5, 0, 0.5], ["O", "4e", 0.1667, 0.1893, 0.4872], ["O", "4e", 0.216, 0.715, 0.4328], ["O", "4e", 0.3655, 0.0481, 0.2751]], "relaxed_in": "r²SCAN+U (U = 3 eV on Cu)", "starting_structure": "a calculated one from the Alexandria database"}, "values": {"sites": {"Bi": {"Vzz_1e21_V_per_m2": -16.5, "asymmetry": 0.9, "Vzz_axis": "at 50° to its shortest bond (to O)", "isotope": "209Bi", "quadrupole_coupling_size_MHz": 168, "highest_NQR_line_MHz": 26.0}, "Cu": {"Vzz_1e21_V_per_m2": -15.4, "asymmetry": 0.13, "isotope": "63Cu", "quadrupole_coupling_size_MHz": 81.9, "highest_NQR_line_MHz": 41.1}, "Pd": {"Vzz_1e21_V_per_m2": null}, "O1": {"Vzz_1e21_V_per_m2": 9.45, "asymmetry": 0.27, "isotope": "17O", "quadrupole_coupling_size_MHz": 5.85, "highest_NQR_line_MHz": 1.73}, "O2": {"Vzz_1e21_V_per_m2": 10.6, "asymmetry": 0.32, "isotope": "17O", "quadrupole_coupling_size_MHz": 6.59, "highest_NQR_line_MHz": 1.94}, "O3": {"Vzz_1e21_V_per_m2": 8.27, "asymmetry": 0.68, "isotope": "17O", "quadrupole_coupling_size_MHz": 5.12, "highest_NQR_line_MHz": 1.43}}}, "ground_state": {"method": "r²SCAN+U", "program": "dft", "energy_above_hull_meV_per_atom": 63, "magnetic_order": "antiferromagnetic"}, "notes_on_the_results": {"notes": ["In 10²¹ V/m², Vzz comes out as −2.81 (asymmetry 0.58) at Pd. That isn't given as a value, since it's what is left of large parts that cancel, on which our codes have disagreed.", "By Löwdin's projections, Bi's p orbital along the axis of Vzz holds 0.59 electrons, and the two across it 0.53 each on average. These counts move charge from anions to cations, so they compare only between sites with like neighbours, and to about 0.03 electron. In our tests an imbalance of under 0.2 electron followed the gradient poorly.", "Where the asymmetry is near 1, Vzz's sign and axis say little.", "The remaining notes are on the crystal's structure and ground state.", "The electrons with a U may settle in several states, and this is the lowest that a search found in this cell.", "The ground state's band edges weren't searched for again with spin–orbit coupling, so its gap with that may be too wide."]}, "run_times": {"this_property": ["r²SCAN+U single point with electric field gradients (40 atoms, 96 k-points, spin-polarised, 800 eV cutoff): 2.1 min on 32 vCPUs (Intel Xeon).", "r²SCAN+U single point (40 atoms, 96 k-points, spin-polarised): 81 s on 16 vCPUs (AMD EPYC).", "Together these used 90 vCPU-minutes."]}}